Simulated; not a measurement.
{"formula": "Ti2O3", "space_group": "R-3c", "property": "sound speeds, the Debye temperature, and rough estimates of the thermal conductivity", "method": {"name": "Christoffel's equation for sound, starting from the crystal as relaxed in r²SCAN+D3", "program": "dft", "run_in": "r²SCAN+D3", "by_quantity": ["Debye temperature, longitudinal speed of sound, transverse speed of sound: r²SCAN+D3, from the elastic constants"], "in_general": "The elastic constants, from strained cells in the ground state's own method, give the speeds and the Debye temperature. Cahill's model gives the conductivity of a glass, and Slack's formula a rough one for the crystal, with no scattering calculated and the anharmonicity guessed from Poisson's ratio. In our test on 51 measured crystals, with r²SCAN's elastic constants, Slack's was typically off by a factor of 2.6, either way. The ground state's own program gives the stresses. Our own scripts fit the elastic constants to them, and apply the published formulas."}, "values": {"longitudinal_sound_speed_of_a_polycrystal_in_km/s": 8.87, "shear_sound_speed_of_a_polycrystal_in_km/s": 4.58, "Debye_mean_of_the_sound_speeds_in_km/s": 5.11, "highest_sound_speed_in_any_direction_in_km/s": 9.14, "lowest_sound_speed_in_any_direction_in_km/s": 4.07, "acoustic_impedance_of_a_polycrystal_in_MRayl": 41.4, "Debye_temperature_from_the_elastic_constants_in_K": 701, "least_lattice_thermal_conductivity_at_300_K_by_Cahill's_model_in_W/(m_K)": 1.5, "lattice_thermal_conductivity_at_300_K_by_Slack's_formula_in_W/(m_K)": null}, "structure": {"cell": {"a": 5.081, "c": 13.707}, "sites": [["Ti", "12c", 0, 0, 0.1558], ["O", "18e", 0.3149, 0, 0.25]], "relaxed_in": "r²SCAN+D3", "starting_structure": "a measured one from the Crystallography Open Database"}, "notes_on_the_results": {"notes": ["Sound, from the elastic constants by the DFT code's r²SCAN+D3: in a polycrystal 8.87 km/s lengthwise and 4.58 in shear, from a bulk modulus of 237 GPa, a shear modulus of 97.8 GPa and a density of 4.67 g/cm³. Its acoustic impedance is 41.4 MRayl.", "The three waves' speeds in km/s are 8.82, 4.99 and 4.55 along a; 8.33, 4.93 and 4.93 along c. Over all directions they range from 4.07 to 9.14.", "Debye temperature: 701 K, from a mean speed of 5.11 km/s, which is over the single crystal's directions and weights the slowest waves most.", "Cahill's model gives 1.50 W/(m K) at 300 K for the conductivity that its lattice would have as a glass, which is roughly the least that it could have.", "In r²SCAN+D3 it is a metal, whose electrons carry and scatter heat, so Slack's estimate is left out."]}, "run_times": {"this_calculation": ["r²SCAN+D3 relaxation in a fixed cell for the elastic constants, 4 runs (10 atoms, 13×13×13 k-mesh): from 92 s (5 steps) to 2.0 min (6 steps) on 16 vCPUs (Intel Xeon), summing to 7.2 min."]}}